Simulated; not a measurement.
{"formula": "InGaO3", "space_group": "R-3", "property": "effective masses", "method": {"name": "r²SCAN without spin–orbit coupling or phonons, as the bare bands' conductivity masses, averaged over each edge's carriers at 300 K", "program": "The DFT code and BoltzTraP2 26.3.1", "known_error": "In our tests against HSE06 with spin–orbit coupling, r²SCAN's mean masses were 8% off for the electrons of 12 semiconductors and 13% off for the holes of nine, which were mostly too light."}, "notes": ["A carrier's mass is the harmonic mean over directions.", "The distance to the next band is the least at one k-point, among the states within 0.1 eV of the edge.", "Coordinates of k are in the reciprocal axes of the conventional cell.", "The remaining notes are on the crystal's structure and ground state.", "The gap of an oxide of Zn, Cd, In or tetravalent Sn in r²SCAN is often half the real one."], "structure": {"cell": {"a": 5.226, "c": 14.113}, "sites": [["In", "6c", 0, 0, 0.1382], ["Ga", "6c", 0, 0, 0.3504], ["O", "18f", 0.0223, 0.3797, 0.9216]], "relaxed_in": "r²SCAN", "starting_structure": "a calculated one from the Alexandria database"}, "values": {"electron_mass_mₑ": 0.22, "electron_masses_by_direction_mₑ": {"in the ab plane": 0.22, "along c": 0.22}, "electron_density_of_states_mass_mₑ": 0.22, "effective_density_of_conduction_states_at_300_K_per_cm3": 2.5e+18, "conduction_bottom_at": "Γ", "distance_to_the_next_conduction_band_eV": 3.87, "hole_mass_mₑ": 2.7, "hole_masses_by_direction_mₑ": {"in the ab plane": 3.1, "along c": 2.1}, "hole_density_of_states_mass_mₑ": 12, "effective_density_of_valence_states_at_300_K_per_cm3": 1e+21, "valence_top_at": "near k = (0.21, 0.15, 0.21)", "distance_to_the_next_valence_band_eV": 0.03}, "ground_state": {"method": "r²SCAN", "program": "dft", "energy_above_hull_meV_per_atom": 44, "magnetic_order": "none"}, "notes_on_the_results": {"notes": ["The valence band comes within 0.02 eV of its top at a point near k = (0.33, −0.13, 0.19) too.", "The remaining notes are on the crystal's structure and ground state.", "The crystal lies 44 meV per atom above another structure of this formula, a measured one (COD 4031807) in space group P6_3/mmc."]}, "run_times": {"this_property": ["r²SCAN single point with band energies, 2 runs (10 atoms, 98 k-points): 5 s (bands at 1 k-point) and 7 s (bands at 78 k-points) on 4 vCPUs (AMD EPYC).", "r²SCAN single point with band energies, 4 runs (10 atoms, 98 k-points): from 5 s (bands at 320 k-points) to 8 s (bands at 283 k-points) on 16 vCPUs (AMD EPYC), summing to 27 s.", "BoltzTraP2, band interpolation and Boltzmann transport (10 atoms, 7 bands, 593 irreducible k-points): 8 s on 4 vCPUs (AMD EPYC).", "Together these used 8.5 vCPU-minutes."]}}